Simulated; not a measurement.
{"formula": "Na4NpO5", "space_group": "I4/m", "property": "effective masses", "method": {"name": "r²SCAN without spin–orbit coupling or phonons, as the bare bands' conductivity masses, averaged over each edge's carriers at 300 K", "program": "The DFT code and BoltzTraP2 26.3.1"}, "notes": ["A carrier's mass is the harmonic mean over directions.", "The distance to the next band is the least at one k-point, among the states within 0.1 eV of the edge.", "The moments are held in their order, which a real crystal may have lost at 300 K. Another order, even of nearly the same energy, can halve or double a heavy mass.", "Values are capped at 50 mₑ. A heavier mass is only rough, and the interpolation's noise can make it far too light.", "The magnetic cell is 4 times as large as the crystal's primitive cell. That folds the bands, so the next band can be the same one, brought from another wavevector.", "In reality an actinide's 5f bands are much changed by spin–orbit coupling and by correlation, which are left out, so the figures for any edge that is made of them are only a rough guide.", "The remaining notes are on the crystal's structure and ground state.", "A partly filled 5f shell has several states in r²SCAN, and a calculation can end in one that is up to 0.1 eV per atom above the lowest, with another gap and another ranking of the magnetic orders.", "The ground state's moments on neptunium are the spins alone, without the orbital moments that spin–orbit coupling brings. The real moments on neptunium, and their order, may be quite different, or they may vanish.", "r²SCAN puts the filled 5f levels of neptunium too high and the empty ones too low, so the real gap may be much wider than r²SCAN's, as it was by 1.5 to 2 eV in our tests of three dioxides.", "With spin–orbit coupling a gap in r²SCAN is usually too narrow, so it needn't be nearer the real one than the gap without.", "r²SCAN can choose the wrong magnetic order, or give one to a crystal that really has none."], "caution": "Some of these results are doubtful; see the notes after them.", "structure": {"cell": {"a": 7.466, "c": 4.615}, "sites": [["Na", "8h", 0.1973, 0.4025, 0], ["Np", "2a", 0, 0, 0], ["O", "2b", 0, 0, 0.5], ["O", "8h", 0.0783, 0.7436, 0]], "relaxed_in": "r²SCAN", "starting_structure": "a measured one from the Crystallography Open Database"}, "values": {"electron_mass_mₑ": 6.8, "electron_masses_by_direction_mₑ": {"in the ab plane": "over 50", "along c": 2.4}, "electron_density_of_states_mass_mₑ": 22, "effective_density_of_conduction_states_at_300_K_per_cm3": 2.5e+21, "distance_to_the_next_conduction_band_of_its_spin_eV": 0.0, "hole_mass_mₑ": "over 50", "hole_masses_by_direction_mₑ": {"in the ab plane": "over 50", "along c": "over 50"}, "hole_density_of_states_mass_mₑ": 40, "effective_density_of_valence_states_at_300_K_per_cm3": 6.4e+21, "distance_to_the_next_valence_band_of_its_spin_eV": 0.0}, "ground_state": {"method": "r²SCAN", "program": "dft", "energy_above_hull_meV_per_atom": 0, "magnetic_order": "antiferromagnetic"}, "notes_on_the_results": {"notes": ["Electrons: 72 mₑ in the ab plane and 2.43 along c, with a harmonic mean of 6.82. Their density-of-states mass, with all bands and valleys, is 21.6 mₑ. Two bands of one spin meet at the edge.", "Holes: 4800 mₑ in the ab plane and 11000 along c, with a harmonic mean of 5900. Their density-of-states mass, with all bands and valleys, is 40.3 mₑ. At the edge's own wavevector, the next band of its spin lies 0.01 eV lower. Among the states within 0.1 eV of the edge, that vertical distance falls to zero.", "HSE06 puts a band edge in another valley, so the masses may differ from these.", "The gap of these bands, 2.09 eV, is well under HSE06's, 4.16, so their edges may be other states than the real ones, or have other shapes.", "The remaining notes are on the crystal's structure and ground state.", "The ground state's band edges weren't searched for again with spin–orbit coupling, so its gap with that may be too wide."], "on_the_method": {"known_error": "We have no test on magnets or on bands as narrow as its electrons' and holes', whose masses depend strongly on the functional, and whose real carriers often hop as small polarons."}}, "run_times": {"this_property": ["r²SCAN single point with band energies, 7 runs (40 atoms, 96 k-points, spin-polarised): from 38 s (bands at 18 k-points) to 2.4 min (bands at 160 k-points) on 16 vCPUs (AMD EPYC), summing to 13 min.", "BoltzTraP2, band interpolation and Boltzmann transport (40 atoms, 24 bands, 210 irreducible k-points): 6 s on 4 vCPUs (Intel Xeon).", "Together these used 3.5 vCPU-hours."]}}